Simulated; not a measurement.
{"material": "amorphous As₄₉Se₅₁", "nominal_atomic_percent": {"As": 49.0, "Se": 51.0}, "how_its_cells_were_made": "A learned potential (a NEP) cooled 6 melts of about 100 atoms (starting temperature 1200 K) at 0.7 K/ps, under 0.3 GPa, and another, PET-MAD, annealed them. VASP, in r²SCAN+rVV10 without spin, then relaxed each glass's atoms and volume at 0 K. The melts were cooled under a load, which was chosen to bring six trial glasses near their measured densities. So fast a quench leaves more disorder than a real glass has, and the composition may really crystallise or unmix.", "cell": "Number 5 of 6. One cell's values scatter about the glass's.", "atoms_in_the_cell": {"As": 48, "Se": 50}, "structure": {"method": "A learned potential's quench, last relaxed in r²SCAN+rVV10 by our DFT code.", "cubic_cell_side_angstrom": 14.169, "positions_angstrom": {"As": [[13.4, 11.88, 8.83], [5.25, 8.38, 3.12], [5.92, 3.92, 1.09], [10.14, 8.53, 7.23], [6.35, 6.41, 0.6], [6.04, 9.6, 8.81], [0.17, 7.43, 5.27], [2.77, 8.95, 0.07], [9.85, 2.57, 7.01], [8.83, 0.32, 3.89], [5.23, 1.03, 0.0], [11.87, 11.71, 1.86], [8.85, 9.55, 10.21], [2.97, 1.74, 13.49], [4.61, 11.59, 1.32], [9.42, 10.52, 13.48], [13.98, 5.35, 13.62], [11.13, 4.2, 2.36], [0.41, 5.39, 2.65], [11.71, 7.81, 9.15], [12.18, 8.47, 4.52], [2.05, 2.73, 8.14], [2.38, 13.48, 9.95], [13.15, 12.35, 5.09], [11.88, 13.21, 14.04], [0.27, 13.27, 7.04], [9.07, 0.02, 11.74], [4.54, 3.43, 5.07], [9.42, 4.53, 0.6], [3.22, 12.54, 12.16], [11.54, 11.29, 12.53], [0.1, 4.04, 10.23], [3.25, 0.93, 2.99], [12.23, 3.72, 13.08], [3.05, 11.23, 9.03], [4.04, 5.95, 12.13], [5.49, 1.92, 8.32], [1.26, 11.84, 2.63], [5.83, 12.8, 6.92], [3.87, 8.2, 11.0], [6.91, 11.36, 4.12], [12.1, 4.4, 8.96], [4.39, 5.76, 8.28], [8.85, 1.41, 8.96], [2.31, 2.41, 4.75], [11.05, 0.46, 6.63], [12.31, 6.37, 2.29], [3.96, 7.15, 4.94]], "Se": [[0.95, 10.19, 8.51], [13.87, 2.38, 11.92], [10.5, 6.98, 5.41], [2.95, 1.02, 6.62], [10.4, 9.84, 1.39], [9.59, 14.03, 14.04], [3.69, 11.7, 6.74], [12.19, 9.73, 6.68], [12.49, 2.66, 1.09], [6.91, 12.1, 1.8], [9.18, 12.16, 4.5], [2.76, 7.4, 8.99], [3.77, 2.75, 9.81], [2.35, 2.61, 1.46], [7.94, 1.6, 5.82], [13.21, 6.34, 7.98], [9.6, 8.45, 12.2], [12.45, 7.14, 0.02], [7.45, 9.0, 3.95], [10.75, 5.85, 10.29], [0.15, 12.96, 10.73], [0.02, 13.77, 3.37], [5.04, 9.72, 14.01], [5.46, 1.68, 3.61], [4.23, 5.23, 3.46], [1.26, 7.6, 3.06], [13.85, 5.08, 4.95], [5.67, 13.78, 9.13], [0.68, 10.66, 4.7], [8.63, 6.71, 1.26], [11.13, 0.88, 4.23], [1.88, 13.76, 13.71], [7.39, 11.0, 7.33], [3.14, 6.55, 0.1], [5.43, 13.5, 12.49], [5.71, 6.82, 6.54], [10.42, 12.4, 10.75], [13.24, 1.2, 7.23], [6.79, 10.61, 10.9], [10.41, 1.83, 10.74], [13.96, 10.86, 0.98], [7.99, 3.29, 2.07], [0.37, 6.09, 11.43], [2.57, 4.86, 6.93], [6.13, 2.99, 13.02], [1.89, 9.11, 12.02], [7.2, 3.01, 9.63], [7.57, 7.74, 9.09], [3.99, 10.41, 3.38], [6.45, 6.36, 12.37]]}}, "density": {"method": "The volume that VASP's r²SCAN+rVV10 gave after the learned potential's quench.", "known_error": "It was about 4% under the measured density in 32 chalcogenide glasses and films.", "g_per_cm3": 4.4}, "thermal_conductivity": {"method": "Calculated by the harmonic theory of Allen and Feldman, in r²SCAN+rVV10 without spin, by our plane-wave PAW DFT code. That relaxed the cell's atoms again at its volume, to 0.003 eV/Å, and found its force constants by perturbation theory, at 300 eV and Γ. They were interpolated to 4×4×4 wavevectors, with the long-ranged forces of the Born charges. A mode's diffusivity sums its couplings to the others by the heat flux, and we gave that sum's delta function a Gaussian's standard deviation of 0.42 meV, which is four spacings of the lower half of the modes. The modes have Bose–Einstein statistics, and the structure is frozen at every temperature. Anharmonicity, the long free paths of sound waves, any electrons' heat and a film's interfaces are left out.", "known_error": "It usually reads low, and it failed its check on changes. For about 35 chalcogenide glasses and films at room temperature, it gave a median of about 0.75 of the measured value, and 0.6 to 1.15 for eight in ten. Most bulk selenides read about 0.7, as did Ge₂Sb₂Te₅, the best-measured film, while one laboratory's films and two Te-rich glasses mostly read high. It followed the changes among bulk Ge–Ga–Se glasses, but among like tellurides it did worse than assuming none. Other temperatures are unchecked, and many such glasses soften or crystallise below 600 K.", "at_300_k_w_per_m_k": 0.133, "along_x_y_and_z_at_300_k_w_per_m_k": [0.124, 0.113, 0.162], "by_temperature_w_per_m_k": {"100 K": 0.118, "150 K": 0.126, "200 K": 0.13, "250 K": 0.132, "300 K": 0.133, "400 K": 0.134, "500 K": 0.135, "600 K": 0.135}}, "dielectric_response": {"method": "Perturbation theory in r²SCAN+rVV10 by our DFT code, on one shifted k-point, with the ions' part from the harmonic modes at Γ. One soft mode can dominate that part in a cell.", "known_error": "These weren't checked against measurements, and defect levels in a quenched cell's gap can inflate them. In 99 chalcogenide cells the electronic constant was a median 6% above that of a method in VASP, and the static one 9%.", "electronic_dielectric_constant": 8.23, "static_dielectric_constant": 11.0, "mean_born_charges_e": {"As": 1.22, "Se": -1.17}}, "run_times": ["r²SCAN+rVV10 relaxation, perturbation theory with a field and Allen–Feldman sums in our DFT code (98 atoms): 1,043 s on 16 vCPUs (AMD EPYC)."]}